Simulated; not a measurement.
{"formula": "Ti3Ir2Au", "space_group": "P4/mmm", "property": "Mössbauer parameters", "of": {"nucleus": "193Ir"}, "method": {"name": "r²SCAN", "program": "dft", "known_error": "These runs use the DFT code's usual PAW data, as the ground state did."}, "notes": ["The hyperfine field rests on the calculated magnetic order, leaves out its orbital and dipolar parts, which can be as large, and isn't given as a value. It has hardly been tested at this nucleus, and may be several times off.", "Spin–orbit coupling is left out, which can move the gradients at and beside Ir and Au. In our tests it moved some heavy elements' by next to nothing, and Bi's in Bi₂Se₃ by over half.", "The gradients are those of the magnetic state, whose order, uneven filling of the orbitals or slight distortion can give a site a gradient or an asymmetry that the structure's symmetry forbids.", "The remaining notes are on the crystal's structure and ground state.", "r²SCAN can give a metal moments that are too large, or that the real one lacks, and can choose the wrong order."], "values": {"sites": {"Ir": {"isomer_shift_mm_per_s": 1.37, "quadrupole_splitting_mm_per_s": 0.76, "Vzz_1e21_V_per_m2": 4.92, "asymmetry": 0, "Vzz_axis": "along c", "contact_hyperfine_field_T": null}}}, "structure": {"cell": {"a": 2.935, "c": 10.865}, "sites": [["Ti", "1a", 0, 0, 0], ["Ti", "2g", 0, 0, 0.316], ["Ir", "2h", 0.5, 0.5, 0.1515], ["Au", "1d", 0.5, 0.5, 0.5]], "relaxed_in": "r²SCAN", "starting_structure": "a calculated one from the Alexandria database"}, "ground_state": {"method": "r²SCAN", "program": "dft", "energy_above_hull_meV_per_atom": 24, "magnetic_order": "ferromagnetic"}, "notes_on_the_results": {"notes": ["The parameters are for atoms at rest. Velocities are for the γ ray of 73 keV. The splitting has the sign of eQVzz, for the ground level's tabulated quadrupole moment Q of +751 mb (Stone, IAEA, INDC(NDS)-0833, 2021).", "At Ir the calculation gives a contact hyperfine field of −11.7 T, counted as positive along the crystal's net spin moment.", "By Löwdin's projections in the DFT code, Ir's d orbitals hold 7.98 electrons, and dxy + dx²−y² − (dxz + dyz)/2 − dz² is −0.04, with z along the axis of Vzz. These counts move charge from anions to cations, so they compare only between sites with like neighbours, and to about 0.03 electron. A positive imbalance makes Vzz more positive, but uneven p orbitals, which aren't counted, often outweigh it.", "The isomer shift is against Ir metal, from the density at the nucleus by a straight line that is fitted to the measured shifts of 7 sites. So few sites make the known error itself unsure, and five of them are complex ions, which we calculated in salts of our own choice."]}, "run_times": {"this_property": ["r²SCAN single point with electric field gradients (6 atoms, 4,232 k-points, spin-polarised): 87 s on 4 vCPUs (Intel Xeon).", "r²SCAN single point with electric field gradients on a coarser k-mesh as a check (6 atoms, 1,936 k-points, spin-polarised): 2.4 min on 4 vCPUs (Intel Xeon).", "r²SCAN single point (6 atoms, 1,152 k-points, spin-polarised): 82 s on 4 vCPUs (AMD EPYC).", "Together these used 21 vCPU-minutes."]}}